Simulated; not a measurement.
{"formula": "C6H12BO4N2Br", "space_group": "P1", "property": "effective masses", "method": {"name": "r²SCAN+rVV10 without spin–orbit coupling or phonons, as the bare bands' conductivity masses, averaged over each edge's carriers at 300 K", "program": "The DFT code and BoltzTraP2 26.3.1"}, "notes": ["A carrier's mass is the harmonic mean over directions.", "The distance to the next band is the least at one k-point, among the states within 0.1 eV of the edge.", "A density-of-states mass gives the effective density of states at 300 K, and can lie under the conductivity mass where a band isn't parabolic.", "Values are capped at 50 mₑ. A heavier mass is only rough, and the interpolation's noise can make it far too light.", "Coordinates of k are in the reciprocal axes of the conventional cell.", "The remaining notes are on the crystal's structure and ground state.", "In a crystal of molecules, the gap in r²SCAN+rVV10 was typically 35 to 45% narrower than by G₀W₀ in our tests."], "caution": "Some of these results are doubtful; see the notes after them.", "values": {"electron_mass_mₑ": 4.5, "electron_masses_by_direction_mₑ": {"at 4° from the normal to the ab plane": 3.0, "at 17° from the normal to the ac plane": 4.2, "at 4° from a": 11}, "electron_density_of_states_mass_mₑ": 4.5, "effective_density_of_conduction_states_at_300_K_per_cm3": 2.4e+20, "conduction_bottom_at": "zone-boundary point k = (0, 0, 0.5)", "distance_to_the_next_conduction_band_eV": 0.16, "hole_mass_mₑ": 38, "hole_masses_by_direction_mₑ": {"at 11° from a": 25, "at 26° from [110]": 38, "at 15° from [011]": "over 50"}, "hole_density_of_states_mass_mₑ": 24, "effective_density_of_valence_states_at_300_K_per_cm3": 3e+21, "valence_top_at": "near k = (0.23, −0.36, 0.05)", "distance_to_the_next_valence_band_eV": 0.03}, "structure": {"cell": {"a": 5.481, "b": 5.816, "c": 9.505, "alpha": 97.62, "beta": 97.68, "gamma": 115.65}, "sites": [["C", "1a", 0, 0, 0], ["C", "1a", 0.0047, 0.4074, 0.9325], ["C", "1a", 0.1747, 0.2993, 0.521], ["C", "1a", 0.2023, 0.0967, 0.5983], ["C", "1a", 0.378, 0.9857, 0.5371], ["C", "1a", 0.855, 0.1698, 0.9927], ["H", "1a", 0.0232, 0.9346, 0.8922], ["H", "1a", -0.0039, 0.9352, 0.5912], ["H", "1a", 0.0619, 0.3825, 0.5779], ["H", "1a", 0.0601, 0.2109, 0.4088], ["H", "1a", 0.2047, 0.1089, 0.0721], ["H", "1a", 0.1447, 0.8175, 0.3367], ["H", "1a", 0.351, 0.743, 0.9406], ["H", "1a", 0.37, 0.5685, 0.076], ["H", "1a", 0.3792, 0.453, 0.521], ["H", "1a", 0.4548, 0.7901, 0.3698], ["H", "1a", 0.8286, 0.2356, 0.1009], ["H", "1a", 0.8781, 0.8323, 0.0438], ["B", "1a", 0.5796, 0.1672, 0.7782], ["O", "1a", 0.342, 0.2057, 0.7452], ["O", "1a", 0.5854, 1.0194, 0.6333], ["O", "1a", 0.5921, 0.0389, 0.8955], ["O", "1a", 0.8554, 0.4157, 0.8187], ["N", "1a", 0.2543, 0.5883, 0.9884], ["N", "1a", 0.3316, 0.8695, 0.4032], ["Br", "1a", 0.6654, 0.5607, 0.2687]], "relaxed_in": "r²SCAN+rVV10", "starting_structure": "a measured one from the Crystallography Open Database"}, "ground_state": {"method": "r²SCAN+rVV10", "program": "dft", "energy_above_hull_meV_per_atom": 152, "magnetic_order": "none"}, "notes_on_the_results": {"notes": ["Holes, whose edge lies at a point near k = (0.23, −0.36, 0.05): 25.1 mₑ at 11° from a, 37.7 at 26° from [110] and 77 at 15° from [011], with a harmonic mean of 37.8. Their density-of-states mass, with all bands and valleys, is 24.3 mₑ. At the edge's own wavevector, the next band lies 0.14 eV lower. Among the states within 0.1 eV of the edge, that vertical distance falls to about 0.03 eV.", "HSE06 puts the valence top at zone-boundary point k = (0.5, 0, 0), so the holes' masses may differ from these.", "The remaining notes are on the crystal's structure and ground state.", "Its volume ends 6% smaller than in the measured structure from which it began. The calculation leaves out thermal and zero-point expansion."], "on_the_method": {"known_error": "We have no test on crystals of molecules or on bands as narrow as its electrons' and holes', whose masses depend strongly on the functional, and whose real carriers often hop as small polarons."}}, "run_times": {"this_property": ["r²SCAN+rVV10 single point with band energies, 5 runs (26 atoms, 40 k-points): from 7 s (bands at 1 k-point) to 29 s (bands at 320 k-points) on 16 vCPUs (AMD EPYC), summing to 96 s.", "BoltzTraP2, band interpolation and Boltzmann transport (26 atoms, 5 bands, 344 irreducible k-points): 4 s on 4 vCPUs (Intel Xeon).", "Together these used 26 vCPU-minutes."]}}